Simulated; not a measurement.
{"series": "The intrinsic stacking fault on (1 1 1) in fcc Ag(1−x)Pd(x)", "what_changes": "the composition", "about": "These values are gathered from the members' own records, and the series may have further members that aren't given here. A pair of members is compared in the methods that have both. The methods disagree on it if two put it in opposite orders, each by more than any stated margin, and it's otherwise too close to tell if one is within that margin. Signs are counted likewise. A percentage is null where the mean size is within the margin. Agreement between methods doesn't show that they're right.", "quantities": [{"quantity": "the fault's energy, in mJ/m²", "methods_and_checks": ["r²SCAN relaxed a member in the DFT code, with plane waves and PAW, and any other functional is a single point on that structure, scaled to its own volume but for HSE06 and TASK. The changes from the pure host missed their check against six measured alloys, of Cu, Ag, Ni and Ge. All fell, as measured, but five fell too far, and the median error was 91% (19 mJ/m²). In Cu that can take the energy below zero, where the measured ones stay positive. The one semiconductor was GeSi, whose measured change is within its own error. Real alloys needn't be random."], "members": [{"member": "x = 0", "r2SCAN": 15.8, "PBEsol": 21.2, "RPBE": 10.4}, {"member": "x = 0.25", "note": "Its 3 quasirandom cells span 3.2 mJ/m².", "r2SCAN": 30.4, "PBEsol": 43.4, "RPBE": 22.5}, {"member": "x = 0.5", "note": "Its 3 quasirandom cells span 1.2 mJ/m².", "r2SCAN": 56.9, "PBEsol": 67.6, "RPBE": 47.9}], "agreement": {"margin": 3.0, "all methods": {"on_each_member's_sign": {"agree": 3, "disagree": 0}, "on_each_pair's_order": {"agree": 3, "disagree": 0}}, "PBEsol against r2SCAN": {"on_each_member's_sign": {"agree": 3, "disagree": 0}, "on_each_pair's_order": {"agree": 3, "disagree": 0}, "mean_difference": 9.7, "mean_absolute_difference_as_percent_of_the_mean_size": 28.2, "mean_absolute_difference_in_changes_between_members_as_percent_of_their_mean_size": 18.5}, "RPBE against r2SCAN": {"on_each_member's_sign": {"agree": 3, "disagree": 0}, "on_each_pair's_order": {"agree": 3, "disagree": 0}, "mean_difference": -7.43, "mean_absolute_difference_as_percent_of_the_mean_size": 21.6, "mean_absolute_difference_in_changes_between_members_as_percent_of_their_mean_size": 8.8}}}]}